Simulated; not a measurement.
{"molecule": "TaEtCl3", "what": "The cross section and rate for the ionisation of trichloro(ethyl)tantalum by electrons, with its polarisability, in the gas", "formula": "C2H5Cl3Ta", "ligands": {"Et": "ethyl"}, "about": "Each species is calculated as one molecule in vacuum, in its lowest form found. Molecules are chosen to fill series, and some have never been made.", "series": ["The ions of MEtCl3, in the gas", "The ions of TaCl3X, in the gas", "The ions of TaEtClₙ, in the gas"], "method": {"structure": "The lowest form found of the neutral, a doublet, from starts that the learned potential OrbMol-v2 proposed. It was relaxed in ωB97X-D3(BJ), in PySCF.", "cross_section": "The binary-encounter-Bethe (BEB) model of Kim and Rudd (Phys. Rev. A 50, 3954), a formula with no fitted constant, on the binding and kinetic energies of Hartree–Fock orbitals from PySCF 2.15.1. Those are in def2-TZVP. The level with the largest share (96%) of the orbital that ωB97X-D3(BJ)'s ion lacks is moved to ωB97M-V's vertical ionisation energy, as is any that lies above that, and the others keep Hartree–Fock's energies, which are often too deep. The rates depend strongly on those levels, so they're rougher than the peak. It's the total over all the ions that a collision gives, but leaves out excitation followed by autoionisation. Orbitals of like energies are listed together. Atoms beyond Ne have that basis uncontracted, and SBKJC core potentials, after Huo and Kim (Chem. Phys. Lett. 319, 576). Ionisation from those cores is left out.", "on_G₀W₀'s_levels": "The same sum, on ωB97X-D3(BJ)'s orbitals in that basis, with their binding energies from PySCF's G₀W₀ (density-fitted, by analytic continuation), and with no level moved. Each estimates a band of the photoelectron spectrum, without spin–orbit coupling, though beyond about 20 eV a real band often breaks up into satellites. Levels that DFT puts deeper than 40 eV only keep DFT's energies, and are marked so. A level's make-up is Löwdin's, in the free atoms' orbitals. Each spin has levels of its own, which only roughly stand for the ion's multiplets.", "dipole_and_polarisability": "ωB97M-V without its VV10 term, in PySCF, with all electrons in x2c-TZVPPall and diffuse functions. The polarisability is the electronic part alone, from the dipole in small static fields."}, "checks_against_measurements": ["On 1 measured peak cross section of a transition metal's compound, BEB on Hartree–Fock's levels is off by 0.30 Å² (2.0%), but that is too few to judge. BEB on G₀W₀'s levels is off by 9.7%.", "The rates, and the cross sections away from the peak, aren't checked.", "On 23 measured first photoelectron bands of transition metals' compounds (mostly closed shells), G₀W₀ is off by a mean of 0.25 eV (2.6%) and at most 0.7 eV, which passes the limit of 5% that was set beforehand. Their deeper levels aren't checked.", "On 16 measured polarisabilities (of hydrides, halides, three metallocenes and OsO4), ωB97M-V is off by a mean of 0.31 Å³ (3.6%), which passes the limit of 6% that was set beforehand, as do its trends. It had no case like this one, so this counts as unchecked."], "vertical_ionisation_energy_eV": {"ωB97M-V": 7.23, "PBE0-D3(BJ)": 7.11, "r²SCAN-D4": 6.98, "B2GP-PLYP-D3(BJ)": 7.0, "CCSD(T)": 7.08}, "Hartree–Fock_orbitals_[binding_eV,kinetic_eV,electrons]": [[9.1, 41.9, 1, "moved to the ionisation energy"], [11.4, 33.7, 2], [12.6, 23.8, 2], [13.0, 23.5, 3], [13.3, 23.2, 2], [13.5, 22.4, 2], [13.8, 22.3, 2], [14.0, 27.0, 3], [14.4, 25.9, 3], [14.4, 28.8, 2], [14.8, 29.3, 1], [15.3, 24.7, 2], [16.2, 25.1, 2], [16.9, 23.6, 2], [23.1, 33.8, 2], [28.0, 34.6, 2], [29.6, 15.7, 6], [49.6, 46.8, 1], [50.8, 46.2, 2], [52.0, 46.0, 3], [90.0, 35.9, 2], [305.5, 435.9, 4]], "BEB_cross_section_Å²": {"8 eV": 0.0904, "10 eV": 0.332, "12 eV": 0.6, "15 eV": 2.1, "20 eV": 6.65, "30 eV": 12.7, "50 eV": 17.6, "70 eV": 18.6, "100 eV": 18.0, "200 eV": 14.1, "500 eV": 8.19, "1000 eV": 4.94}, "its_peak": {"eV": 72, "Å²": 18.6}, "BEB_rate_coefficient_for_Maxwellian_electrons_m³_per_s": {"kT = 2 eV": {"value": 5e-16, "with_the_methods'_highest_and_lowest_ionisation_energies": [5e-16, 5.7e-16]}, "kT = 3 eV": {"value": 3.6e-15, "with_the_methods'_highest_and_lowest_ionisation_energies": [3.6e-15, 3.8e-15]}, "kT = 5 eV": {"value": 2.4e-14, "with_the_methods'_highest_and_lowest_ionisation_energies": [2.4e-14, 2.4e-14]}, "kT = 10 eV": {"value": 1.3e-13, "with_the_methods'_highest_and_lowest_ionisation_energies": [1.3e-13, 1.3e-13]}}, "on_G₀W₀'s_levels": {"G₀W₀_levels_[binding_eV,kinetic_eV,electrons,make-up]": [[7.1, 41.5, 1, "69% Ta 5d, 22% Cl 3p"], [10.4, 34.3, 2, "56% C 2p"], [11.8, 24.2, 2, "99% Cl 3p"], [12.2, 24.1, 3, "89% Cl 3p"], [12.5, 23.2, 4, "87% Cl 3p"], [12.9, 24.2, 3, "72% Cl 3p"], [13.0, 26.6, 1, "35% Cl 3p, 34% C 2p"], [13.0, 27.0, 1, "38% C 2p, 33% H 1s"], [13.4, 26.6, 4, "70% Cl 3p"], [13.4, 30.4, 2, "57% C 2p"], [14.2, 25.1, 2, "74% Cl 3p"], [15.1, 25.2, 2, "60% C 2p, 24% H 1s"], [15.7, 23.9, 2, "61% C 2p, 29% H 1s"], [20.4, 34.7, 2, "38% C 2s, 36% H 1s"], [24.2, 35.5, 2, "60% C 2s, 29% H 1s"], [24.8, 15.9, 5, "91% Cl 3s"], [25.1, 15.0, 1, "84% Cl 3s"], [45.7, 46.4, 2, "98% Ta 5p", "DFT's"], [46.5, 46.1, 4, "98% Ta 5p", "DFT's"], [80.7, 36.5, 2, "98% Ta 5s", "DFT's"], [279.6, 435.5, 4, "99% C 1s", "DFT's"]], "BEB_cross_section_Å²": {"8 eV": 0.113, "10 eV": 0.366, "12 eV": 0.784, "15 eV": 3.37, "20 eV": 8.64, "30 eV": 15.5, "50 eV": 20.5, "70 eV": 21.3, "100 eV": 20.4, "200 eV": 15.8, "500 eV": 9.09, "1000 eV": 5.46}, "its_peak": {"eV": 68, "Å²": 21.3}, "BEB_rate_coefficient_for_Maxwellian_electrons_m³_per_s": {"kT = 2 eV": 6.9e-16, "kT = 3 eV": 4.9e-15, "kT = 5 eV": 3.1e-14, "kT = 10 eV": 1.6e-13}, "agreement": "Its first level, at 7.09 eV, is 2% below ωB97M-V's vertical ionisation energy without its spin–orbit shift. Its peak is 15% above that on Hartree–Fock's levels, and its rate at kT = 3 eV is 37% above theirs."}, "in_ωB97M-V": {"dipole_moment_D": 1.51, "mean_polarisability_Å³": 16.5}, "atoms_in_ωB97X-D3(BJ)_Å": "Ta 0.000 0.000 0.000; C 0.870 -0.346 -2.942; C 0.386 -1.158 -1.734; H 0.128 0.398 -3.243; H 1.058 -0.990 -3.806; H 1.800 0.182 -2.719; H -0.540 -1.702 -1.965; H 1.123 -1.920 -1.446; Cl -1.783 1.209 -0.765; Cl -0.693 -1.192 1.829; Cl 2.129 0.727 0.408", "run_times": ["ωB97X-D3(BJ) relaxations of a neutral species, with its vibrations, and its single points in four functionals and with spin–orbit coupling, and its ions at that structure, its Hartree–Fock orbitals and its dipole in small fields, in PySCF (11 atoms): 2,108 s on 8 vCPUs (AMD EPYC).", "ωB97X-D3(BJ) single points of a neutral and its cation, with the neutral's Hartree–Fock orbitals and G0W0 levels, in PySCF (11 atoms): 272 s on 8 vCPUs (AMD EPYC)."]}